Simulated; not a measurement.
{"formula": "MnAs", "space_group": "P6_3/mmc", "property": "magnetic ground state among collinear orders", "method": {"name": "r²SCAN", "program": "dft", "known_error": "On metals of V to Ni other than oxides and halides in our tests, it told rightly whether a magnet has a net moment or is an antiferromagnet in 82 of 96, made strong magnets' net moments 14% too large on average, and gave moments to 13 of 22 that have no magnetic order."}, "notes": ["The moments are spins alone, and a site's is that within a sphere whose radius is about 0.4 of its atom's shortest bond.", "The polarisation is averaged over about 0.1 eV.", "Moments that are too large can reverse the polarisation's sign, as they do in iron.", "In our tests r²SCAN made most magnetic metals' net moments too large, a few by over half. A weak moment can be several times too large, and even a large one may not be real.", "r²SCAN's large moments on Mn made several metals' volumes over 5% too large in our tests."], "caution": "Some of these results are doubtful; see the notes after them.", "values": {"magnetic_order": "ferromagnetic", "kind_of_order_is_decided_in_this_method": true, "net_moment_μB_per_formula_unit": 3.66, "magnetisation_T": 1.23, "site_moments_μB": {"Mn": 3.73, "As": -0.17}, "spin_polarisation_at_fermi_level_percent": 8, "list_of_orders": [{"order": "parallel spins", "energy_meV_per_magnetic_atom": 0}, {"order": "spins opposed in half of the Mn–Mn pairs at 2.86 Å, none at 3.75 Å and none at 6.49 Å", "energy_meV_per_magnetic_atom": 72}, {"order": "spins opposed in all of the Mn–Mn pairs at 2.86 Å, 2/3 at 3.75 Å and 2/3 at 6.49 Å", "energy_meV_per_magnetic_atom": 80}, {"order": "spins opposed in all of the Mn–Mn pairs at 2.86 Å, 2/3 at 3.75 Å and 1/3 at 6.49 Å", "energy_meV_per_magnetic_atom": 86}]}, "measured": ["The measured magnetic order is ferromagnetic, by magnetometry, on a single crystal (Zhigadlo, arXiv:1711.02548, 2017).", "The measured net moment is 3.4 μB per formula unit, extrapolated to 0 K, on a single crystal (quoted by White et al., arXiv:2408.07781, 2024).", "The measured ordered moment of its Mn atoms is 3.3 μB, at 4 K, by neutron diffraction (quoted by Saparov et al., arXiv:1205.3947, 2012).", "A real order can be non-collinear, or repeat over a longer distance than any of the few arrangements that are calculated.", "A measured moment includes the orbital part, which a calculation without spin–orbit coupling leaves out.", "An ordered moment that is measured by neutrons includes the orbital part, and in an antiferromagnet is lowered by zero-point fluctuations of the spins, while a calculated one is the spin within a sphere.", "Measured: ordered moment 3.4 μB (NiAs type, for Mn).", "Measured: ordered moment 0.23 μB (NiAs type, for As, magnitude only, polarized neutron diffraction).", "Measured: ordered moment 0.23 μB (NiAs type, for As, antiparallel to Mn moment, ferromagnetic state, neutron diffraction).", "Measured: ordered moment 3.3 μB (for Mn, 4 K, neutron diffraction).", "Measured: saturation magnetisation 1.09 T (extrapolated to 0 K).", "Measured: saturation magnetisation 0.842 T (298 K).", "Measured: saturation moment per atom 1.7 μB (NiAs type).", "Measured: saturation moment per atom 1.7 μB (hexagonal NiAs-type, single crystal, 0 K, magnetization)."], "structure": {"cell": {"a": 3.749, "c": 5.72}, "sites": [["Mn", "2a", 0, 0, 0], ["As", "2c", "1/3", "2/3", 0.25]], "relaxed_in": "r²SCAN", "starting_structure": "a calculated one from the Materials Project"}, "ground_state": {"method": "r²SCAN", "program": "dft", "energy_above_hull_meV_per_atom": 0}, "notes_on_the_results": {"notes": ["By their coarse meshes of k-points, the list's energies can be several meV off.", "The crystal's relaxation began in space group Pnma with 8 atoms in the primitive cell, and ended within 0.03 Å of the higher symmetry of space group P6_3/mmc.", "This is the lowest state found from 20 collinear starts. The list's distances and energies, per Mn, are from rougher runs with fewer k-points, on the structure relaxed from parallel spins. With the two compared states relaxed and with the full k-points, the best other state of short period lies 71 meV per Mn higher. An order that turns over less often, as with two layers up and two down, lies closer to parallel spins, at +59 meV per Mn with the full k-points, but isn't counted as the best other state. The list leaves out further states, from +92 up."]}}